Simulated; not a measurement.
{"molecule": "Co(CO)(NO)(thf)", "what": "How carbonyl(nitrosyl)(tetrahydrofuran)cobalt ionises, takes up an electron and breaks into ions, in the gas", "formula": "C5H8CoNO3", "ligands": {"CO": "carbonyl", "NO": "nitrosyl", "thf": "tetrahydrofuran"}, "about": "Each species is calculated as one molecule in vacuum, in its lowest form found. Molecules are chosen to fill series, and some have never been made.", "series": ["The ions of Co(CO)(NO)L (L neutral), in the gas", "Ions by the loss of CO from Co(CO)(NO)L (L neutral), in the gas", "Ions by the loss of NO from Co(CO)(NO)L (L neutral), in the gas", "Ions by the loss of L from Co(CO)(NO)L (L neutral), in the gas"], "method": {"program": "PySCF 2.15.1, with density fitting. Our own code converges most of its orbitals, by direct minimisation, moves the atoms, and does some of its sums in a faster order.", "structures": "Relaxed in ωB97X-D3(BJ) and def2-TZVP (def2-SVP on C and H past 12 atoms), with core potentials beyond Kr, and with diffuse s and p functions for an anion. Differences of its forces gave the harmonic vibrations. Hirshfeld's charges and spins rest on spherical, spin-restricted Hartree–Fock atoms in their ground configurations, with fractional fillings.", "search": "A neutral's shapes, conformers and spins were searched with the learned potential OrbMol-v2, and then with DFT. Each ion was relaxed in its likely spins, first in def2-SVP, from the neutral's structure, from forms that the potential proposed and, with up to 8 atoms, from stretched and bent ones. It's the lowest form that any start reached, even if its bonds changed. Other isomers weren't searched for, and may lie lower.", "energies": "Differences of single points on those structures, with all electrons and scalar relativity (X2C), in x2c-TZVPPall with diffuse s, p and d functions (on H, x2c-TZVPall with a diffuse s). Each electronic state is the lowest found in ωB97X-D3(BJ), and the other methods start from it. Open shells are unrestricted, and so is a singlet where that was found to lower it. The main method is ωB97M-V, whose VV10 term is added after convergence, and B2GP-PLYP is a double hybrid. Each species has the spin that is lowest in ωB97M-V, unless all three other functionals put another lower. PBE0, and r²SCAN more so, tend to spread a hole or an extra electron too widely, which makes such ions too stable. An anion counts only if it holds its electron, in ωB97M-V and at its own structure, since the energy of one that doesn't depends on the basis.", "shared_terms": "Every method's value includes the same spin–orbit shift, from two-component X2C with Boettger's screening, in a split-valence basis, with 30% exact and 70% non-collinear Slater exchange, whose spin part is scaled where a transition metal's spin would otherwise change. In tests that scaling itself lowered a state by up to 0.14 eV (2% of an ionisation energy), and which states had it isn't recorded. The shift can also miss much of a degenerate level's lowering, which matters most in small radicals of heavy metals. Adiabatic values and thresholds are for 0 K, with the same unscaled zero-point energies. Vertical ones have none. An affinity is positive where the anion lies below the neutral.", "neutrals_whose_search_was_refined_in_PBE0-D3(BJ)_in_dft": ["Co(CO)(NO)(thf)", "CO", "NO", "THF"]}, "checks_against_measurements": ["On 24 measured vertical ionisation energies of transition metals' compounds (d⁰ and d¹⁰ halides and oxides, metallocenes and two carbonyls), ωB97M-V is off by a mean of 0.22 eV (2.3%), which passes the limit of 5% that was set beforehand, as do its trends. It had no case like this one, so this counts as unchecked.", "On 23 measured adiabatic ionisation energies of transition metals' compounds (small oxides, carbonyls, Cp compounds and three monofluorides), ωB97M-V is off by a mean of 0.22 eV (2.9%), which passes the limit of 5% that was set beforehand, as do its trends. It had no case like this one, so this counts as unchecked.", "On 36 measured adiabatic electron affinities of transition metals' compounds (mostly oxides and carbonyls, with only two halides), ωB97M-V is off by a mean of 0.20 eV (9.8%), which passes the limit of 12% that was set beforehand, as do its trends. It had no case like this one, so this counts as unchecked.", "On 14 measured vertical detachment energies (two thirds of them of metal halides' closed-shell anions), ωB97M-V is off by a mean of 0.13 eV (2.7%), but that is too few to judge. It gave no value for 1 more. Its mean signed error is -2.0%, and its largest is 0.22 eV. Its differences between related molecules are 17% off, and 5 of the 5 that are clearly not zero have the right sign. The other methods' mean errors are PBE0-D3(BJ) 11.1% on 14, r²SCAN-D4 15.0% on 14, B2GP-PLYP-D3(BJ) 5.4% on 14, CCSD(T) 1.2% on 14.", "On 16 measured thresholds of dissociative ionisation (of halomethanes, three hydrides and three carbonyls), ωB97M-V is off by a mean of 0.25 eV (2.1%), which passes the limit of 3% that was set beforehand, as do its trends. It had no case like this one, so this counts as unchecked.", "Vertical affinities and the other thresholds have no check of their own."], "check_of_the_search": "120 of these molecules, of up to 25 atoms, were drawn at random and calculated again from other starts, with twice the search. Of 63 main-group ones, 59 kept their ionisation energies and adiabatic affinity within 0.05 eV (about 0.5% of an ionisation energy), and in 1 a value changed by over 0.2 eV or only one search found the ion. Of 57 with a transition metal, 54 kept their ionisation energies and adiabatic affinity within 0.05 eV (about 0.5% of an ionisation energy), and in none a value changed by over 0.2 eV or only one search found the ion.", "check_in_a_second_code": "Psi4 1.11 repeated ωB97M-V's single points for 56 small molecules drawn at random, from its own first guess and with no search for the electronic state. Of 99 adiabatic ionisation energies and affinities, 88 agree within 0.02 eV (about 0.2% of an ionisation energy, or 1% of an affinity), and 9 differ by over 0.1 eV. In 8 of those Psi4's total energies are the higher, as they would be if it stopped in a higher state. The median difference is 0.3 meV. ", "doubts": ["Some of these results are doubtful; see the notes after them."], "ionisation": {"vertical_ionisation_energy": {"eV": {"ωB97M-V": 6.62, "PBE0-D3(BJ)": 6.66, "r²SCAN-D4": 6.78, "B2GP-PLYP-D3(BJ)": 6.74}, "agreement": "They agree on its sign, and span 0.16 eV (2% of ωB97M-V's).", "of_which_eV": {"spin–orbit": 0.0}}, "adiabatic_ionisation_energy": {"eV": {"ωB97M-V": 6.31, "PBE0-D3(BJ)": 6.43, "r²SCAN-D4": 6.77, "B2GP-PLYP-D3(BJ)": 6.36}, "agreement": "They agree on its sign, and span 0.46 eV (7% of ωB97M-V's).", "of_which_eV": {"zero-point": -0.02, "spin–orbit": 0.0}}, "the_ion's_relaxation_from_the_neutral's_structure_in_ωB97M-V_eV": -0.3, "the_orbital_that_is_emptied_in_ωB97M-V": {"note": "One of the two states is a broken-symmetry singlet, which can make this orbital too local.", "without_that_electron_it_is_a": "doublet"}}, "attachment": {"adiabatic_electron_affinity": {"the_ion_is": "loosely held pieces", "eV": {"ωB97M-V": 0.79, "PBE0-D3(BJ)": 0.82, "r²SCAN-D4": 0.66, "B2GP-PLYP-D3(BJ)": 1.13}, "agreement": "They agree on its sign, and span 0.47 eV (59% of ωB97M-V's).", "of_which_eV": {"zero-point": 0.05, "spin–orbit": 0.01}}, "anion's_vertical_detachment_energy": {"the_ion_is": "loosely held pieces", "eV": {"ωB97M-V": 2.19, "PBE0-D3(BJ)": 2.23, "r²SCAN-D4": 2.28, "B2GP-PLYP-D3(BJ)": 2.13}, "agreement": "They agree on its sign, and span 0.15 eV (7% of ωB97M-V's).", "of_which_eV": {"spin–orbit": -0.01}}, "the_extra_electron's_orbital_in_the_relaxed_anion_in_ωB97M-V": {"without_that_electron_it_is_a": "singlet"}, "notes": ["At the neutral's structure, Co(CO)(NO)(thf)⁻ isn't bound in these calculations, so no vertical affinity is given.", "Co(CO)(NO)(thf)⁻ has 1 stretched or broken Co–O bond (4.69 Å). Without the long bond, its pieces are CCoNO2 (Hirshfeld charge -0.90) and C4H8O (Hirshfeld charge -0.10).", "A spectrum is unlikely to show the adiabatic value, since that form is so unlike the neutral, and a barrier may lie between them.", "With its dipole of 8.0 D in ωB97M-V, the neutral probably does hold an electron at its own structure, in a diffuse orbital, by up to a few tenths of an eV."]}, "breaking": {"a_threshold_is": "The least energy that an electron has to bring, for two parts at rest in their lowest forms. An ion can appear later than that, since no barrier or rate of breaking is calculated, and attachment happens only at the molecule's resonances, which aren't calculated either. A negative threshold means that the step gives out energy. To break a bond into neutrals or an ion pair, an electron usually has to excite the molecule first, which can take several eV more than the energy given. Only the breaks that are listed were calculated, and another, such as one within a ligand or the loss of H2 or HX, may need less.", "breaks": [{"parts": [{"species": "Co(NO)(thf)", "name": "nitrosyl(tetrahydrofuran)cobalt", "spins": {"Co(NO)(thf)": "singlet", "Co(NO)(thf)⁺": "doublet", "Co(NO)(thf)⁻": "doublet"}, "in_ωB97M-V_eV": {"adiabatic ionisation energy": 5.81, "adiabatic electron affinity, to Co(NO)(thf)⁻ (as loosely held pieces)": 0.22}, "notes": ["Co(NO)(thf)⁻ has 1 stretched or broken Co–O bond (5.23 Å). Without the long bond, its pieces are CoNO (Hirshfeld charge -0.87) and C4H8O (Hirshfeld charge -0.13).", "In the search's def2-SVP, the lowest form with the neutral's bonds is a doublet 0.7 eV higher, which may not be a minimum."]}, {"species": "CO", "name": "carbon monoxide", "spins": {"CO": "singlet", "CO⁺": "doublet"}, "in_ωB97M-V_eV": {"adiabatic ionisation energy": 14.21}, "notes": ["No form of CO⁻ was found that holds its electron and lies less than 1 eV above CO, in ωB97X-D3(BJ) and without zero-point energy."]}], "thresholds": [{"bond dissociation energy at 0 K": "Co(CO)(NO)(thf) → Co(NO)(thf) + CO", "eV": {"ωB97M-V": 1.23, "PBE0-D3(BJ)": 1.57, "r²SCAN-D4": 2.06, "B2GP-PLYP-D3(BJ)": 1.09}, "agreement": "They agree on its sign, and span 0.97 eV (79% of ωB97M-V's).", "of_which_eV": {"zero-point": -0.08, "spin–orbit": 0.0}}, {"dissociative ionisation": "e⁻ + Co(CO)(NO)(thf) → Co(NO)(thf)⁺ + CO + 2 e⁻", "eV": {"ωB97M-V": 7.04, "PBE0-D3(BJ)": 7.35, "r²SCAN-D4": 7.83, "B2GP-PLYP-D3(BJ)": 7.25}, "agreement": "They agree on its sign, and span 0.79 eV (11% of ωB97M-V's).", "of_which_eV": {"zero-point": -0.06, "spin–orbit": -0.01}, "dissociation_energy_of_Co(CO)(NO)(thf)⁺_into_these_in_ωB97M-V_eV": 0.74}, {"dissociative ionisation": "e⁻ + Co(CO)(NO)(thf) → Co(NO)(thf) + CO⁺ + 2 e⁻", "eV": {"ωB97M-V": 15.45, "PBE0-D3(BJ)": 15.54, "r²SCAN-D4": 15.89, "B2GP-PLYP-D3(BJ)": 15.11}, "agreement": "They agree on its sign, and span 0.78 eV (5% of ωB97M-V's).", "of_which_eV": {"zero-point": -0.08, "spin–orbit": 0.0}, "dissociation_energy_of_Co(CO)(NO)(thf)⁺_into_these_in_ωB97M-V_eV": 9.14}, {"dissociative attachment": "e⁻ + Co(CO)(NO)(thf) → Co(NO)(thf)⁻ (as loosely held pieces) + CO", "eV": {"ωB97M-V": 1.02, "PBE0-D3(BJ)": 1.31, "r²SCAN-D4": 1.96, "B2GP-PLYP-D3(BJ)": 1.21}, "agreement": "They agree on its sign, and span 0.94 eV (92% of ωB97M-V's).", "of_which_eV": {"zero-point": -0.15, "spin–orbit": -0.01}, "dissociation_energy_of_Co(CO)(NO)(thf)⁻_into_these_in_ωB97M-V_eV": 1.81}, {"ion pair": "e⁻ + Co(CO)(NO)(thf) → Co(NO)(thf)⁻ (as loosely held pieces) + CO⁺ + e⁻", "eV": {"ωB97M-V": 15.23, "PBE0-D3(BJ)": 15.29, "r²SCAN-D4": 15.8, "B2GP-PLYP-D3(BJ)": 15.24}, "agreement": "They agree on its sign, and span 0.57 eV (4% of ωB97M-V's).", "of_which_eV": {"zero-point": -0.14, "spin–orbit": -0.01}}]}, {"parts": [{"species": "Co(CO)(thf)", "name": "carbonyl(tetrahydrofuran)cobalt", "spins": {"Co(CO)(thf)": "doublet", "Co(CO)(thf)⁺": "triplet", "Co(CO)(thf)⁻": "triplet"}, "in_ωB97M-V_eV": {"adiabatic ionisation energy": 5.49, "adiabatic electron affinity, to Co(CO)(thf)⁻ (as loosely held pieces)": -0.37}, "notes": ["Co(CO)(thf)⁻ has 1 stretched or broken Co–O bond (5.65 Å). Without the long bond, its pieces are CCoO (Hirshfeld charge -0.89) and C4H8O (Hirshfeld charge -0.11).", "In the search's def2-SVP, the lowest form with the neutral's bonds is a triplet 0.1 eV higher, which may not be a minimum."]}, {"species": "NO", "name": "nitric oxide", "spins": {"NO": "doublet", "NO⁺": "singlet", "NO⁻": "triplet"}, "in_ωB97M-V_eV": {"adiabatic ionisation energy": 9.35, "adiabatic electron affinity": 0.11}}], "thresholds": [{"bond dissociation energy at 0 K": "Co(CO)(NO)(thf) → Co(CO)(thf) + NO", "eV": {"ωB97M-V": 1.65, "PBE0-D3(BJ)": 1.91, "r²SCAN-D4": 2.34, "B2GP-PLYP-D3(BJ)": 1.53}, "agreement": "They agree on its sign, and span 0.81 eV (49% of ωB97M-V's).", "of_which_eV": {"zero-point": -0.05, "spin–orbit": -0.01}}, {"dissociative ionisation": "e⁻ + Co(CO)(NO)(thf) → Co(CO)(thf)⁺ + NO + 2 e⁻", "eV": {"ωB97M-V": 7.14, "PBE0-D3(BJ)": 7.47, "r²SCAN-D4": 8.32, "B2GP-PLYP-D3(BJ)": 6.54}, "agreement": "They agree on its sign, and span 1.78 eV (25% of ωB97M-V's).", "of_which_eV": {"zero-point": -0.06, "spin–orbit": -0.01}, "dissociation_energy_of_Co(CO)(NO)(thf)⁺_into_these_in_ωB97M-V_eV": 0.84}, {"dissociative ionisation": "e⁻ + Co(CO)(NO)(thf) → Co(CO)(thf) + NO⁺ + 2 e⁻", "eV": {"ωB97M-V": 11.0, "PBE0-D3(BJ)": 11.48, "r²SCAN-D4": 11.93, "B2GP-PLYP-D3(BJ)": 10.87}, "agreement": "They agree on its sign, and span 1.06 eV (10% of ωB97M-V's).", "of_which_eV": {"zero-point": -0.02, "spin–orbit": -0.01}, "dissociation_energy_of_Co(CO)(NO)(thf)⁺_into_these_in_ωB97M-V_eV": 4.69}, {"dissociative attachment": "e⁻ + Co(CO)(NO)(thf) → Co(CO)(thf)⁻ (as loosely held pieces) + NO", "eV": {"ωB97M-V": 2.03, "PBE0-D3(BJ)": 2.1, "r²SCAN-D4": 2.51, "B2GP-PLYP-D3(BJ)": 1.27}, "agreement": "They agree on its sign, and span 1.24 eV (61% of ωB97M-V's).", "of_which_eV": {"zero-point": -0.11, "spin–orbit": -0.01}, "dissociation_energy_of_Co(CO)(NO)(thf)⁻_into_these_in_ωB97M-V_eV": 2.82}, {"dissociative attachment": "e⁻ + Co(CO)(NO)(thf) → Co(CO)(thf) + NO⁻", "eV": {"ωB97M-V": 1.54, "PBE0-D3(BJ)": 1.71, "r²SCAN-D4": 2.05, "B2GP-PLYP-D3(BJ)": 1.47}, "agreement": "They agree on its sign, and span 0.58 eV (38% of ωB97M-V's).", "of_which_eV": {"zero-point": -0.09, "spin–orbit": -0.01}, "dissociation_energy_of_Co(CO)(NO)(thf)⁻_into_these_in_ωB97M-V_eV": 2.34}, {"ion pair": "e⁻ + Co(CO)(NO)(thf) → Co(CO)(thf)⁺ + NO⁻ + e⁻", "eV": {"ωB97M-V": 7.04, "PBE0-D3(BJ)": 7.27, "r²SCAN-D4": 8.03, "B2GP-PLYP-D3(BJ)": 6.48}, "agreement": "They agree on its sign, and span 1.55 eV (22% of ωB97M-V's).", "of_which_eV": {"zero-point": -0.09, "spin–orbit": -0.01}}]}, {"parts": [{"species": "Co(CO)(NO)", "name": "carbonyl(nitrosyl)cobalt", "spins": {"Co(CO)(NO)": "singlet", "Co(CO)(NO)⁺": "doublet", "Co(CO)(NO)⁻": "doublet"}, "in_ωB97M-V_eV": {"adiabatic ionisation energy": 7.19, "adiabatic electron affinity": 1.51}}, {"species": "THF", "name": "tetrahydrofuran", "spins": {"THF": "singlet", "THF⁺": "doublet"}, "in_ωB97M-V_eV": {"adiabatic ionisation energy": 9.22}, "notes": ["No form of THF⁻ was found that holds its electron and lies less than 1 eV above THF, in ωB97X-D3(BJ) and without zero-point energy."]}], "thresholds": [{"bond dissociation energy at 0 K": "Co(CO)(NO)(thf) → Co(CO)(NO) + THF", "eV": {"ωB97M-V": 1.03, "PBE0-D3(BJ)": 1.01, "r²SCAN-D4": 1.2, "B2GP-PLYP-D3(BJ)": 0.57}, "agreement": "They agree on its sign, and span 0.63 eV (61% of ωB97M-V's).", "of_which_eV": {"zero-point": -0.06, "spin–orbit": 0.0}}, {"dissociative ionisation": "e⁻ + Co(CO)(NO)(thf) → Co(CO)(NO)⁺ + THF + 2 e⁻", "eV": {"ωB97M-V": 8.22, "PBE0-D3(BJ)": 8.45, "r²SCAN-D4": 9.01, "B2GP-PLYP-D3(BJ)": 7.76}, "agreement": "They agree on its sign, and span 1.25 eV (15% of ωB97M-V's).", "of_which_eV": {"zero-point": -0.07, "spin–orbit": 0.0}, "dissociation_energy_of_Co(CO)(NO)(thf)⁺_into_these_in_ωB97M-V_eV": 1.92}, {"dissociative ionisation": "e⁻ + Co(CO)(NO)(thf) → Co(CO)(NO) + THF⁺ + 2 e⁻", "eV": {"ωB97M-V": 10.25, "PBE0-D3(BJ)": 10.06, "r²SCAN-D4": 10.11, "B2GP-PLYP-D3(BJ)": 9.9}, "agreement": "They agree on its sign, and span 0.35 eV (3% of ωB97M-V's).", "of_which_eV": {"zero-point": -0.15, "spin–orbit": 0.0}, "dissociation_energy_of_Co(CO)(NO)(thf)⁺_into_these_in_ωB97M-V_eV": 3.94}, {"dissociative attachment": "e⁻ + Co(CO)(NO)(thf) → Co(CO)(NO)⁻ + THF", "eV": {"ωB97M-V": -0.48, "PBE0-D3(BJ)": -0.53, "r²SCAN-D4": -0.34, "B2GP-PLYP-D3(BJ)": -0.76}, "agreement": "They agree on its sign, and span 0.42 eV (88% of ωB97M-V's).", "of_which_eV": {"zero-point": -0.07, "spin–orbit": -0.01}, "dissociation_energy_of_Co(CO)(NO)(thf)⁻_into_these_in_ωB97M-V_eV": 0.31}, {"ion pair": "e⁻ + Co(CO)(NO)(thf) → Co(CO)(NO)⁻ + THF⁺ + e⁻", "eV": {"ωB97M-V": 8.74, "PBE0-D3(BJ)": 8.53, "r²SCAN-D4": 8.58, "B2GP-PLYP-D3(BJ)": 8.57}, "agreement": "They agree on its sign, and span 0.21 eV (2% of ωB97M-V's).", "of_which_eV": {"zero-point": -0.17, "spin–orbit": -0.01}}]}], "notes": ["In ωB97M-V the lowest dissociative ionisation here is e⁻ + Co(CO)(NO)(thf) → Co(NO)(thf)⁺ + CO + 2 e⁻, at 7.04 eV. Another is lower in B2GP-PLYP-D3(BJ).", "In ωB97M-V the lowest dissociative attachment here is e⁻ + Co(CO)(NO)(thf) → Co(CO)(NO)⁻ + THF, at -0.48 eV. It's the lowest in the other methods too."]}, "structures": [{"species": "Co(CO)(NO)(thf)", "spin": "singlet", "⟨S²⟩_in_ωB97M-V": 1.38, "in_ωB97X-D3(BJ)": {"parts": [{"part": "Co", "count": 1, "Hirshfeld_charge_e": 0.08, "Hirshfeld_spin": 1.45}, {"part": "CO", "count": 1, "distances_Å": {"Co–C": 1.792}, "Hirshfeld_charge_e": -0.07, "Hirshfeld_spin": -0.13}, {"part": "NO", "count": 1, "distances_Å": {"Co–N": 1.716}, "Hirshfeld_charge_e": -0.27, "Hirshfeld_spin": -1.34}, {"part": "thf", "count": 1, "distances_Å": {"Co–O": 2.025}, "Hirshfeld_charge_e": 0.27, "Hirshfeld_spin": 0.03}], "angles_degrees": {"C–Co–N": [123], "C–Co–O": [109], "N–Co–O": [128]}, "zero_point_energy_eV": 3.66, "atoms_Å": "Co 0.000 0.000 0.000; C -1.400 -0.261 -1.087; O -2.367 -0.326 -1.701; N -0.043 1.097 1.318; O -0.227 1.892 2.177; C 3.806 -1.727 -0.973; C 2.913 -2.737 -1.702; C 1.590 -1.987 -1.801; O 1.553 -1.137 -0.631; C 2.841 -1.115 0.033; H 4.171 -0.958 -1.673; H 4.678 -2.188 -0.486; H 3.301 -3.029 -2.688; H 2.793 -3.650 -1.097; H 0.702 -2.634 -1.780; H 1.543 -1.342 -2.694; H 3.062 -0.073 0.303; H 2.762 -1.715 0.954"}}, {"species": "Co(CO)(NO)(thf)⁺", "spin": "doublet", "⟨S²⟩_in_ωB97M-V": 1.65, "starts_relaxed": {"by the learned potential": 24, "by DFT": 3}, "in_ωB97X-D3(BJ)": {"parts": [{"part": "Co", "count": 1, "Hirshfeld_charge_e": 0.33, "Hirshfeld_spin": 1.89}, {"part": "CO", "count": 1, "distances_Å": {"Co–C": 1.947}, "Hirshfeld_charge_e": 0.19, "Hirshfeld_spin": 0.0}, {"part": "NO", "count": 1, "distances_Å": {"Co–N": 1.797}, "Hirshfeld_charge_e": 0.09, "Hirshfeld_spin": -0.94}, {"part": "thf", "count": 1, "distances_Å": {"Co–O": 1.948}, "Hirshfeld_charge_e": 0.39, "Hirshfeld_spin": 0.05}], "angles_degrees": {"C–Co–N": [103], "C–Co–O": [133], "N–Co–O": [124]}, "zero_point_energy_eV": 3.64, "atoms_Å": "Co 0.000 0.000 0.000; C -0.481 -0.468 1.827; O -0.763 -0.733 2.883; N -0.775 -1.304 -0.964; O -0.766 -2.370 -1.375; C 1.677 3.113 -2.353; C 2.670 3.090 -1.186; C 2.425 1.722 -0.573; O 0.993 1.481 -0.786; C 0.451 2.436 -1.764; H 2.066 2.536 -3.206; H 1.451 4.130 -2.703; H 2.439 3.885 -0.459; H 3.713 3.212 -1.506; H 2.614 1.669 0.509; H 2.980 0.924 -1.091; H -0.197 3.135 -1.213; H -0.147 1.866 -2.490"}}, {"species": "Co(CO)(NO)(thf)⁻", "spin": "doublet", "⟨S²⟩_in_ωB97M-V": 2.07, "starts_relaxed": {"by the learned potential": 24, "by DFT": 2}, "in_ωB97X-D3(BJ)": {"parts": [{"part": "Co", "count": 1, "Hirshfeld_charge_e": -0.1, "Hirshfeld_spin": -1.21}, {"part": "CO", "count": 1, "distances_Å": {"Co–C": 1.716}, "Hirshfeld_charge_e": -0.38, "Hirshfeld_spin": 0.55}, {"part": "NO", "count": 1, "distances_Å": {"Co–N": 1.791}, "Hirshfeld_charge_e": -0.42, "Hirshfeld_spin": 1.6}, {"part": "thf", "count": 1, "distances_Å": {"Co–O": 4.686}, "Hirshfeld_charge_e": -0.1, "Hirshfeld_spin": 0.05}], "angles_degrees": {"C–Co–N": [177], "C–Co–O": [100], "N–Co–O": [77]}, "zero_point_energy_eV": 3.607, "atoms_Å": "Co 0.000 0.000 0.000; C -1.018 -0.607 -1.241; O -1.697 -1.048 -2.098; N 1.123 0.558 1.279; O 1.925 0.882 2.128; C 3.498 -1.791 0.179; C 2.642 -2.393 -0.959; C 1.828 -3.491 -0.255; O 2.554 -3.817 0.929; C 3.025 -2.562 1.419; H 3.334 -0.711 0.300; H 4.571 -1.966 0.000; H 1.973 -1.643 -1.409; H 3.276 -2.817 -1.755; H 1.711 -4.414 -0.844; H 0.826 -3.104 0.010; H 2.203 -2.015 1.916; H 3.819 -2.762 2.156"}}], "notes_on_the_results": {"doubts": ["The double hybrid lies 0.76 eV outside the other functionals' range for e⁻ + Co(CO)(NO)(thf) → Co(CO)(thf)⁻ (as loosely held pieces) + NO (and over 0.6 eV for 1 more threshold). Either side may be wrong, as where one determinant describes a species badly.", "In ωB97M-V, Co(CO)(NO)(thf) is a mixture of spins (⟨S²⟩ is 1.38, against 0.00 for a pure singlet), and no energy is corrected for that.", "In ωB97M-V, Co(CO)(NO)(thf)⁺ is a mixture of spins (⟨S²⟩ is 1.65, against 0.75 for a pure doublet), and no energy is corrected for that.", "In ωB97M-V, Co(CO)(NO)(thf)⁻ is a mixture of spins (⟨S²⟩ is 2.07, against 0.75 for a pure doublet), and no energy is corrected for that.", "In ωB97M-V, Co(NO)(thf) is a mixture of spins (⟨S²⟩ is 1.55, against 0.00 for a pure singlet), and no energy is corrected for that.", "The methods disagree on the spin of Co(NO)(thf)⁺: the quartet is lower in B2GP-PLYP-D3(BJ), by up to 0.21 eV. The relaxed Co(NO)(thf)⁺ is taken as the doublet in every method.", "In ωB97M-V, Co(NO)(thf)⁺ is a mixture of spins (⟨S²⟩ is 1.64, against 0.75 for a pure doublet), and no energy is corrected for that.", "In ωB97M-V, Co(NO)(thf)⁻ is a mixture of spins (⟨S²⟩ is 2.39, against 0.75 for a pure doublet), and no energy is corrected for that.", "In the reference determinant of B2GP-PLYP-D3(BJ), Co(CO)(thf) is a mixture of spins (⟨S²⟩ is 1.59, against 0.75 for a pure doublet), which makes B2GP-PLYP-D3(BJ) less sure.", "In B2GP-PLYP-D3(BJ), Co(CO)(thf) slid away from the electronic state that it started in.", "In ωB97M-V, Co(CO)(thf)⁻ is a mixture of spins (⟨S²⟩ is 2.29, against 2.00 for a pure triplet), and no energy is corrected for that.", "In ωB97M-V, Co(CO)(NO) is a mixture of spins (⟨S²⟩ is 1.46, against 0.00 for a pure singlet), and no energy is corrected for that.", "In ωB97M-V, Co(CO)(NO)⁺ is a mixture of spins (⟨S²⟩ is 1.59, against 0.75 for a pure doublet), and no energy is corrected for that.", "In ωB97M-V, Co(CO)(NO)⁻ is a mixture of spins (⟨S²⟩ is 2.07, against 0.75 for a pure doublet), and no energy is corrected for that.", "In ωB97M-V, Co(CO)(NO)(thf)⁺ at the neutral's structure is a mixture of spins (⟨S²⟩ is 1.54, against 0.75 for a pure doublet), and no energy is corrected for that.", "In ωB97M-V, Co(CO)(NO)(thf) at the anion's structure is a mixture of spins (⟨S²⟩ is 1.66, against 0.00 for a pure singlet), and no energy is corrected for that.", "In B2GP-PLYP-D3(BJ), Co(CO)(NO)(thf) at the anion's structure slid away from the electronic state that it started in.", "The lowest state of Co(CO)(NO)(thf) at the anion's structure differs from the anion's by more than one electron's orbital, so a spectrum's first strong band may be another's."]}, "run_times": ["ωB97X-D3(BJ) relaxations of a neutral species, with its vibrations, and its single points in four functionals and with spin–orbit coupling, and its ions at that structure, its Hartree–Fock orbitals and its dipole in small fields, in PySCF, 3 runs (16 to 18 atoms): 2,158 to 3,083 s each on 8 vCPUs (AMD EPYC).", "search over the ions' shapes, conformers and spins, with the learned potential OrbMol-v2, 5 runs (5 to 18 atoms): 32 to 103 s each on 4 vCPUs (AMD EPYC).", "ωB97X-D3(BJ) relaxations of a cation, with its vibrations, and its single points in four functionals and with spin–orbit coupling, in PySCF, 3 runs (16 to 18 atoms): 1,132 to 3,356 s each on 8 vCPUs (AMD EPYC, Intel Xeon).", "ωB97X-D3(BJ) relaxations of an anion, with its vibrations, and its single points in four functionals and with spin–orbit coupling, in PySCF, 3 runs (16 to 18 atoms): 2,983 to 5,993 s each on 8 vCPUs (AMD EPYC).", "search over shapes, conformers and spins, with the learned potential OrbMol-v2, 3 runs (5 to 16 atoms): 18 to 61 s each on 4 vCPUs (AMD EPYC).", "ωB97X-D3(BJ) relaxations of a neutral species, with its vibrations, and its single points in four functionals and with spin–orbit coupling, and its ions at that structure, its Hartree–Fock orbitals and its dipole in small fields, in PySCF, 4 runs (2 to 13 atoms): 21 to 884 s each on 4 vCPUs (AMD EPYC).", "ωB97X-D3(BJ) relaxations of a cation, with its vibrations, and its single points in four functionals and with spin–orbit coupling, in PySCF, 4 runs (2 to 13 atoms): 20 to 1,340 s each on 4 vCPUs (AMD EPYC).", "ωB97X-D3(BJ) relaxations of an anion, in PySCF, 2 runs (2 to 13 atoms): 14 to 40 s each on 4 vCPUs (AMD EPYC, Intel Xeon).", "ωB97X-D3(BJ) relaxations of an anion, with its vibrations, and its single points in four functionals and with spin–orbit coupling, in PySCF, 2 runs (2 to 5 atoms): 55 to 1,011 s each on 4 vCPUs (AMD EPYC).", "a repeat of two charges' ωB97M-V single points, for the orbital between them, in PySCF, 2 runs (18 atoms): 469 to 2,420 s each on 8 vCPUs (AMD EPYC)."]}